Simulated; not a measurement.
{"formula": "C11H13NO3S", "space_group": "P-1", "property": "Bader charges", "method": {"name": "r²SCAN+rVV10, with Bader's analysis of the density", "program": "our DFT code", "known_error": "In our tests on over 100 crystals, our DFT code's and VASP's mean charges of an element differed by 0.01 e in the median, and by about 0.3 e at most, in perchlorates, where our DFT code's match a calculation with all the electrons."}, "notes": ["Sites are numbered by element in the order of the structure's list, and are given only where an element's atoms differ by 0.05 e or more.", "A Bader charge is not an oxidation state: in a salt it's usually smaller, and in an alloy it also counts how the atoms share the space.", "Our own script averages the atoms' charges, and gives any maximum of the density on a bond between two like atoms of a non-metal or metalloid to those atoms.", "The remaining notes are on the crystal's structure and ground state.", "In a crystal of molecules, the gap in r²SCAN+rVV10 was typically 35 to 45% narrower than by G₀W₀ in our tests."], "values": {"mean_charges_e": {"C": 0.13, "H": 0.06, "O": -1.31, "N": -1.4, "S": 3.12}, "charges_of_unlike_sites_e": {"C1": -0.02, "C2": 0.05, "C3": -0.03, "C4": -0.04, "C5": -0.03, "C6": -0.01, "C7": -0.01, "C8": 0.36, "C9": 1.05, "C10": -0.22, "C11": 0.31, "H1": 0.0, "H2": 0.03, "H3": 0.03, "H4": 0.0, "H5": 0.0, "H6": 0.08, "H7": 0.06, "H8": 0.11, "H9": 0.11, "H10": 0.11, "H11": 0.07, "H12": 0.14, "H13": 0.06, "O1": -1.18, "O2": -1.37, "O3": -1.38}, "mean_basin_volumes_Å3": {"C": 9.5, "H": 6.1, "O": 18.3, "N": 11.2, "S": 5.6}}, "structure": {"cell": {"a": 7.654, "b": 8.007, "c": 9.429, "alpha": 87.5, "beta": 84.93, "gamma": 63.02}, "sites": [["C", "2i", 0.0511, 0.1926, 0.0558], ["C", "2i", 0.1303, 0.0693, 0.1851], ["C", "2i", 0.1954, 0.3463, 0.7082], ["C", "2i", 0.196, 0.1872, 0.653], ["C", "2i", 0.229, 0.4685, 0.6156], ["C", "2i", 0.2362, 0.1471, 0.5089], ["C", "2i", 0.2667, 0.4338, 0.4689], ["C", "2i", 0.2763, 0.2675, 0.4143], ["C", "2i", 0.2914, 0.5768, 0.3796], ["C", "2i", 0.3216, 0.5469, 0.2194], ["C", "2i", 0.3316, 0.0464, 0.216], ["H", "2i", 0.0414, 0.3317, 0.0692], ["H", "2i", 0.0271, 0.1237, 0.2791], ["H", "2i", 0.0952, 0.7902, 0.9607], ["H", "2i", 0.1489, 0.1296, 0.9608], ["H", "2i", 0.1452, 0.9295, 0.1669], ["H", "2i", 0.1688, 0.0886, 0.7224], ["H", "2i", 0.1722, 0.3722, 0.8217], ["H", "2i", 0.1783, 0.5991, 0.1756], ["H", "2i", 0.2288, 0.5944, 0.6532], ["H", "2i", 0.237, 0.0208, 0.4721], ["H", "2i", 0.4002, 0.9352, 0.2934], ["H", "2i", 0.4032, 0.6182, 0.1686], ["H", "2i", 0.4291, 0.0079, 0.1189], ["O", "2i", 0.2812, 0.7208, 0.426], ["O", "2i", 0.352, 0.7618, 0.7778], ["O", "2i", 0.4391, 0.2842, 0.0249], ["N", "2i", 0.3203, 0.2228, 0.2687], ["S", "2i", 0.4542, 0.3092, 0.173]], "relaxed_in": "r²SCAN+rVV10", "starting_structure": "a measured one from the Crystallography Open Database"}, "ground_state": {"method": "r²SCAN+rVV10", "program": "our DFT code", "energy_above_hull_meV_per_atom": 207, "magnetic_order": "none"}, "notes_on_the_results": {"notes": ["The remaining notes are on the crystal's structure and ground state.", "Its volume ends 7% smaller than in the measured structure from which it began. The calculation leaves out thermal and zero-point expansion."]}, "run_times": {"this_property": ["Our DFT code, r²SCAN+rVV10 single point with Bader charges (58 atoms, 80 k-points): 36 s on 16 vCPUs (AMD EPYC)."]}}